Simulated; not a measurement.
{"formula": "SrCu2Sn2", "space_group": "C2/m", "property": "Mössbauer parameters", "of": {"nucleus": "119Sn"}, "method": {"name": "r²SCAN", "program": "dft", "known_error": "In our tests its isomer shifts missed 27 measured ones by 0.12 mm/s on average, and its splittings were typically a quarter off, and too large for tin(II)."}, "notes": ["The parameters are for atoms at rest. The splitting has the sign of eQVzz, for the excited nucleus's tabulated quadrupole moment Q of −132 mb (Stone, IAEA, INDC(NDS)-0833, 2021).", "The isomer shift is against CaSnO₃ or SnO₂, from the density at the nucleus by a straight line that is fitted to measured shifts. How well it ranks similar crystals hasn't been tested.", "Spin–orbit coupling is left out, which can move the gradients at and beside Sn. In our tests it moved some heavy elements' by next to nothing, and Bi's in Bi₂Se₃ by over half.", "Where the asymmetry is near 1, the signs and Vzz's axis say little."], "caution": "The crystal's structure or ground state is in some doubt; see the notes after the results.", "structure": {"cell": {"a": 11.279, "b": 4.296, "c": 4.848, "beta": 108.04}, "sites": [["Sr", "2a", 0, 0, 0], ["Cu", "4i", 0.2595, 0, 0.862], ["Sn", "4i", 0.3539, 0, 0.4267]], "relaxed_in": "r²SCAN", "starting_structure": "a calculated one from the Materials Project"}, "values": {"sites": {"Sn": {"isomer_shift_mm_per_s": 1.97, "quadrupole_splitting_mm_per_s": 1.91, "Vzz_1e21_V_per_m2": -20.4, "asymmetry": 0.91, "Vzz_axis": "towards a neighbouring Cu"}}}, "ground_state": {"method": "r²SCAN", "program": "dft", "energy_above_hull_meV_per_atom": 0, "magnetic_order": "none"}, "notes_on_the_results": {"notes": ["By Löwdin's projections, Sn's valence shell holds 1.45 s and 3.04 p electrons, of which the p orbital along the axis of Vzz holds 1.20 electrons, and the two across it 0.92 each on average. These counts move charge from anions to cations, so they compare only between sites with like neighbours, and to about 0.03 electron. They can explain a change of tens of percent in a gradient, but no smaller one. In a few test crystals an s electron was worth about +3.6 mm/s of shift, and a p electron −0.4.", "The remaining notes are on the crystal's structure and ground state.", "Learned potentials relaxed some other structures of this formula and put them higher, and DFT didn't calculate them, so one may still be lower."]}, "run_times": {"this_property": ["r²SCAN single point with electric field gradients, 2 runs (5 atoms): 6 s (1,755 k-points) and 19 s (3,840 k-points) on 16 vCPUs (AMD EPYC).", "r²SCAN single point (5 atoms, 800 k-points): 33 s on 4 vCPUs (AMD EPYC).", "Together these used 8.9 vCPU-minutes."]}}